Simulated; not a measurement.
{"formula": "CeBS3", "space_group": "Pna2_1", "property": "Bader charges", "method": {"name": "r²SCAN, with Bader's analysis of the density", "program": "our DFT code", "known_error": "In our tests on over 100 crystals, our DFT code's and VASP's mean charges of an element differed by 0.01 e in the median, and by about 0.3 e at most, in perchlorates, where our DFT code's match a calculation with all the electrons."}, "notes": ["A Bader charge is not an oxidation state: in a salt it's usually smaller, and in an alloy it also counts how the atoms share the space.", "Our own script averages the atoms' charges, and gives any maximum of the density on a bond between two like atoms of a non-metal or metalloid to those atoms.", "The remaining notes are on the crystal's structure and ground state.", "r²SCAN leaves the 4f electron of trivalent Ce at the Fermi level, which can make an insulator a metal. A partly filled 4f shell has several states in r²SCAN, and a calculation can end in one that is up to 0.1 eV per atom above the lowest.", "r²SCAN can choose the wrong magnetic order, or give one to a crystal that really has none."], "caution": "The crystal's structure or ground state is in some doubt; see the notes after the results.", "structure": {"cell": {"a": 7.687, "b": 6.023, "c": 8.979}, "sites": [["Ce", "4a", 0.115, 0.0733, 0], ["B", "4a", 0.147, 0.5953, 0.1711], ["S", "4a", 0.0023, 0.5941, 0.0132], ["S", "4a", 0.2029, 0.8658, 0.7024], ["S", "4a", 0.1721, 0.835, 0.2931]], "relaxed_in": "r²SCAN", "starting_structure": "a measured one from the Crystallography Open Database"}, "values": {"mean_charges_e": {"Ce": 1.95, "B": 1.77, "S": -1.24}, "mean_basin_volumes_Å3": {"Ce": 19.8, "B": 4.1, "S": 26.7}}, "ground_state": {"method": "r²SCAN", "program": "our DFT code", "energy_above_hull_meV_per_atom": 0, "magnetic_order": "ferromagnetic"}, "notes_on_the_results": {"notes": ["The remaining notes are on the crystal's structure and ground state.", "Beside the open 4f shell of trivalent Ce, the gap in r²SCAN usually opens at the 4f levels, and one of this size was typically a third of HSE06's in our tests."]}, "run_times": {"this_property": ["Our DFT code, r²SCAN single point with Bader charges (20 atoms, 128 k-points, spin-polarised): 5.2 min on 16 vCPUs (AMD EPYC)."]}}